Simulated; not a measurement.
{"property": "hyperfine couplings of a paramagnetic defect, as ESR and ENDOR would see them", "host": "silicon", "formula": "Si", "defect": "In on a site of Si next to a vacancy of Si", "symbol": "In_Si–v_Si", "charge": -1, "spin_S": "1", "method": "Every coupling is calculated by DFT, and not measured, in the plane-wave PAW program VASP 6.6.1 (a patched build), with the tensors as in Szász, Hornos, Marsman and Gali (Phys. Rev. B 88, 075202). Each is under its method's name: the screened hybrid HSE06; DD-PBE0, an unscreened hybrid with a share of 1/ε∞ = 0.089 of exact exchange (with ε∞ from HSE06 in our DFT code); the meta-GGA r²SCAN; or the GGA PBEsol. With less exact exchange a trapped carrier tends to spread further. The cell has 216 sites, on r²SCAN's lattice from our DFT code, with the Γ point alone, a cutoff of 280 eV and the PAW files In and Si_GW. The starting structure and the spin came from an earlier search over sites, shapes and spins, in r²SCAN and HSE06 in our DFT code. HSE06 relaxed it at that spin, aiming at forces under 0.05 eV/Å. Each method was then made self-consistent at that one structure and spin, from HSE06's orbitals. To show the one k-point's error, which is probably smaller in the hybrids, PBEsol was also run on a 2×2×2 Monkhorst–Pack mesh. It leaves out the frozen core's polarisation at In and Si. No quadrupole coupling is given for In, as the field gradient there depends too much on the PAW file or on spin–orbit coupling. The calculation is scalar-relativistic, with no spin–orbit coupling, and so has no g shift and no orbital term. It has no vibrations either. Nuclear spins, moments and abundances are from EasySpin's table, after Stone (IAEA INDC(NDS)-0658 and 0650).", "lab_check": "For nuclei other than transition-metal guests' own, the method passed its check against 73 measured couplings of 45 centres: HSE06's median error in a coupling's size was 7%, with 65 within 30%. DD-PBE0's was 7%, r²SCAN's 10% and PBEsol's 19%. HSE06's median error in 16 measured quadrupole couplings' sizes was 8%, and 58 of 71 centres had the point group of their source's model. Signs weren't checked, and many of the measured values were read from abstracts or from others' tables. Another 8 measured centres have no finished calculation.", "known_error": "In tests in HSE06 on a few centres, the largest coupling of the atom with the most spin changed by up to 7% in a cell twice as large (5 centres, in SiC, AlN, Si₃N₄ and HfO₂), by up to 3% with a higher cutoff and finer grids (9 centres), and by under 1% when relaxed further (10). In the first two of those tests, weaker couplings changed by up to 11% and 6%. All of those were at the Γ point. For five more centres in smaller cells of InGaZnO₄, In₂O₃ and ZnO, three of them at a mean-value point, the higher cutoff and finer grids changed none by over 4%. In narrower gaps the spin reaches further, and the errors are larger: for Se⁺ in Si, in PBEsol, 512 sites on a mesh changed the nearest Si's coupling by about 20%, and a weaker one by over a factor of two. Each PAW file was tested on a few small radicals or free ions, against all-electron X2C in PySCF in the same functional, with the coupling's operator by our own code. Each isotope below has VASP's error in a for the worst test with s-like spin, and for the worst with pure p or d spin, whose a comes from polarisation alone, where there was such a test. Those errors are percentages of the all-electron HSE06 value, and a positive one lies on the side away from zero. With p or d spin, much of r²SCAN's and PBEsol's difference from HSE06 in a is this error in the core's treatment, so b and the atoms' spins compare the functionals more fairly. The field gradients weren't tested in that way. Quadrupole couplings of B, Zn, Ga, Ge and In may be somewhat off. Searching 61 defects again, with three times the random moves, found a lower state at 7 of their 183 stable charges (4%).", "definitions": "Couplings are for H = S·A·I, with the state's whole spin S, and include the sign of the isotope's magnetic moment. The isotropic part a is the contact term. The axial part b is half of the dipolar principal value of largest size, so an axial tensor has a + 2b along its axis and a − b across it. At g = 2, 28.0 MHz splits a line by 1 mT. Vzz is the electric field gradient's principal value of largest size, and η is |Vxx − Vyy|/|Vzz|. In the methods other than HSE06, b and Vzz are from the principal values whose axes lie nearest to HSE06's. An atom's spin is the net spin, in electrons, of all the space that is nearer to it than to any other atom, so a vacancy's is shared among its neighbours. The parts by angular momentum are those within its PAW sphere, which misses much of a diffuse orbital and can take in some of a neighbour's. Places are in Å from the defect's middle. They and the axes are in the Cartesian frame of the primitive cell below. A small v is a vacancy.", "notes": ["Another state, with S = 0, was relaxed too, and in HSE06 lies 0.11 eV above this one."], "structure_in_HSE06": {"in_words": "One In lies between the sites, with 6 Si at 2.83 to 2.85 Å. A 4-fold site of Si is empty, 1.17 Å from the In. A 4-fold site of Si is empty, 1.19 Å from the In. The two empty sites are 2.36 Å apart.", "atoms_as_element_x_y_z_spin": ["In 0.00 0.00 0.00 -0.02", "Si 1.94 0.73 -1.94 0.20", "Si -1.94 -0.73 1.94 0.20", "Si 1.94 -1.93 0.74 0.20", "Si -1.94 1.94 -0.74 0.20", "Si -0.74 -1.93 -1.94 0.20", "Si 0.74 1.94 1.94 0.20"]}, "spin_on_all_atoms_by_element": {"HSE06": {"In": -0.02, "Si": 2.02}, "DD-PBE0": {"In": 0.0, "Si": 2.0}, "r²SCAN": {"In": -0.02, "Si": 2.02}, "PBEsol": {"In": 0.02, "Si": 1.98}, "PBEsol on the mesh": {"In": 0.02, "Si": 1.98}}, "isotopes": {"¹¹⁵In": {"I": "9/2", "γ/2π_MHz/T": 9.386, "Q_barn": 0.77, "natural_abundance_percent": 95.71, "tests_on_radicals": {"with s-like spin": {"all_electron_a_in_HSE06_MHz": 3007, "VASP's_error_percent": {"HSE06": -1, "r²SCAN": 1, "PBEsol": 4}}, "with pure p spin": {"all_electron_a_in_HSE06_MHz": -489, "VASP's_error_percent": {"HSE06": 8, "r²SCAN": 53, "PBEsol": 2}}, "VASP's_error_in_b_in_HSE06_percent": 2}}, "²⁹Si": {"I": "1/2", "γ/2π_MHz/T": -8.465, "natural_abundance_percent": 4.6832, "tests_on_radicals": {"with s-like spin": {"all_electron_a_in_HSE06_MHz": -416, "VASP's_error_percent": {"HSE06": 1, "r²SCAN": -5, "PBEsol": 2}}, "with pure p spin": {"all_electron_a_in_HSE06_MHz": -145, "VASP's_error_percent": {"HSE06": 3, "r²SCAN": -15, "PBEsol": 8}}, "VASP's_error_in_b_in_HSE06_percent": -1}}}, "about_the_shells": "No symmetry was imposed on the runs. The approximate point group has those of the crystal's operations that keep the nearby atoms within 0.07 Å (0.2 Å in a flexible network, if its bonds match), and the main spins and their couplings within 15%, in HSE06 or on a mesh if one was run. Spins and tensors are averaged over it, since the supercell and its k-point often have less symmetry than the defect. Where they split like nuclei by more than that, the group found is too low. A shell is the nuclei of one element that lie about as far from the defect's middle and whose principal values match within about 5% of the largest, by symmetry or by chance. Its values are their mean, and its place, neighbours and axis are those of one of them. Only the defect's own atoms, those with the most spin and the most strongly coupled are given, and none that lies nearly as close to the defect's image in the next cell. The values are for one frozen structure, whose spin can be gathered on fewer atoms than ESR finds. A real centre that hops or tunnels between like distortions shows their average, and one on another of the host's sites may differ.", "approximate_point_group": "D3d", "shells": [{"nucleus": "¹¹⁵In", "count": 1, "role": "the defect's own", "place_Å": "0.00 0.00 0.00", "from_the_nearest_atom_with_the_most_spin_Å": 2.83, "neighbours": "6 Si at 2.83 to 2.85 Å", "spin_on_each_atom": {"HSE06": -0.021, "DD-PBE0": 0.003, "r²SCAN": -0.02, "PBEsol": 0.023, "PBEsol on the mesh": 0.024}, "spin_in_its_sphere_in_HSE06": {"s": -0.032, "p": -0.061, "d": 0.091}, "isotropic_a_MHz": {"HSE06": -373, "DD-PBE0": -255, "r²SCAN": -302, "PBEsol": -143, "PBEsol on the mesh": -160}, "axial_b_MHz": {"HSE06": 3.47, "DD-PBE0": 2.34, "r²SCAN": 2.0, "PBEsol": 1.27, "PBEsol on the mesh": 1.47}, "principal_values_in_HSE06_MHz": [-377, -377, -367], "axis_of_b_in_HSE06": "0.58 -0.58 -0.58"}, {"nucleus": "²⁹Si", "count": 6, "role": "the one with the most spin in HSE06", "place_Å": "1.94 -1.93 0.74", "neighbours": "3 Si at 2.35 to 2.39 Å and 1 In at 2.83 Å", "spin_on_each_atom": {"HSE06": 0.2, "DD-PBE0": 0.181, "r²SCAN": 0.191, "PBEsol": 0.149, "PBEsol on the mesh": 0.167}, "spin_in_its_sphere_in_HSE06": {"s": 0.022, "p": 0.073}, "isotropic_a_MHz": {"HSE06": -96.6, "DD-PBE0": -86.2, "r²SCAN": -96.9, "PBEsol": -78.2, "PBEsol on the mesh": -83.7}, "axial_b_MHz": {"HSE06": -11.4, "DD-PBE0": -10.1, "r²SCAN": -10.6, "PBEsol": -8.0, "PBEsol on the mesh": -9.01}, "principal_values_in_HSE06_MHz": [-119, -85.2, -85.0], "axis_of_b_in_HSE06": "0.58 -0.58 0.58"}, {"nucleus": "²⁹Si", "count": 12, "caution": "Some of these results are doubtful; see the notes after them.", "place_Å": "-3.42 -4.78 -2.04", "from_the_nearest_atom_with_the_most_spin_Å": 3.91, "neighbours": "4 Si at 2.35 to 2.36 Å", "spin_on_each_atom": {"HSE06": 0.018, "DD-PBE0": 0.019, "r²SCAN": 0.019, "PBEsol": 0.019, "PBEsol on the mesh": 0.019}, "spin_in_its_sphere_in_HSE06": {"s": 0.001, "p": 0.008, "d": 0.001}, "isotropic_a_MHz": {"HSE06": -4.96, "DD-PBE0": -4.33, "r²SCAN": -5.61, "PBEsol": -3.17, "PBEsol on the mesh": -6.92}, "axial_b_MHz": {"HSE06": -1.3, "DD-PBE0": -1.3, "r²SCAN": -1.33, "PBEsol": -1.22, "PBEsol on the mesh": -1.2}, "principal_values_in_HSE06_MHz": [-7.56, -3.71, -3.61], "axis_of_b_in_HSE06": "0.59 0.59 0.55", "notes_on_the_results": {"caution": ["Between the one k-point and the mesh, PBEsol differs by over a third in this shell's largest hyperfine coupling, so every method is rough there."]}}, {"nucleus": "²⁹Si", "count": 6, "place_Å": "4.72 -4.72 0.68", "from_the_nearest_atom_with_the_most_spin_Å": 3.94, "neighbours": "4 Si at 2.36 to 2.38 Å", "spin_on_each_atom": {"HSE06": 0.013, "DD-PBE0": 0.013, "r²SCAN": 0.013, "PBEsol": 0.012, "PBEsol on the mesh": 0.015}, "spin_in_its_sphere_in_HSE06": {"s": 0.001, "p": 0.005}, "isotropic_a_MHz": {"HSE06": -5.12, "DD-PBE0": -4.94, "r²SCAN": -6.05, "PBEsol": -4.97, "PBEsol on the mesh": -6.61}, "axial_b_MHz": {"HSE06": -0.92, "DD-PBE0": -0.88, "r²SCAN": -0.92, "PBEsol": -0.73, "PBEsol on the mesh": -0.81}, "principal_values_in_HSE06_MHz": [-6.96, -4.25, -4.14], "axis_of_b_in_HSE06": "0.60 -0.60 0.52"}], "zero_field_splitting": {"about": "It's for H = D(Sz² − S(S+1)/3) + E(Sx² − Sy²), and has only the electrons' magnetic dipole interaction, in one spin-polarised determinant. That leaves out spin–orbit coupling, which matters beside heavier atoms, or where two spins share one atom or a diatomic. It isn't corrected for spin contamination, which can change it by tens of per cent. A D or an E under about 150 MHz can be wholly the supercell's, and where E is near D/3, D's sign means little. Unless symmetry makes it zero, a small E beside a large D is rough, and is given only as a bound. It missed its check against 8 measured centres in diamond, SiC and h-BN: HSE06's median error in D's size was 42%, with 6 too large, and PBEsol's was 23%.", "D_MHz": {"HSE06": 273, "DD-PBE0": 194, "r²SCAN": 222, "PBEsol": 126}, "size_of_E_MHz": {"HSE06": 0, "DD-PBE0": 0, "r²SCAN": 0, "PBEsol": 0}}, "agreement_between_methods": {"about": "Each is against HSE06. The overlap is 1 − Σ|s − s′|/Σ(|s| + |s′|) over all atoms, and is 1 where their spins are the same. The counts and the mean are over the shells above that have a principal value of 5 MHz or more in HSE06, and the mean is of the changes' sizes, in the principal value whose axis lies nearest to that of HSE06's largest.", "DD-PBE0": {"overlap_of_the_atoms'_spins": 0.94, "shells_with_the_same_sign_of_a": "4 of 4", "same_strongest_shell": true, "mean_change_in_the_largest_principal_value_percent": 14}, "r²SCAN": {"overlap_of_the_atoms'_spins": 0.96, "shells_with_the_same_sign_of_a": "4 of 4", "same_strongest_shell": true, "mean_change_in_the_largest_principal_value_percent": 11}, "PBEsol": {"overlap_of_the_atoms'_spins": 0.84, "shells_with_the_same_sign_of_a": "4 of 4", "same_strongest_shell": true, "mean_change_in_the_largest_principal_value_percent": 29}}, "host_crystal": {"space_group": "Fd-3m", "primitive_cell_Å": ["0.0000 2.7221 -2.7221", "-2.7221 -2.7221 0.0000", "0.0000 2.7221 2.7221"], "supercell_matrix": [[-3, -6, -3], [-3, 0, 3], [-3, 0, -3]], "nearest_image_Å": 16.3}, "run_times": ["a rough start in PBEsol or PBEsol+U, an HSE06 relaxation, and the couplings in HSE06 and then in the three other methods, and in PBEsol on a mesh, in VASP (215 atoms): 4,037 s on 32 vCPUs (AMD EPYC).", "a rough start in PBEsol or PBEsol+U and an HSE06 relaxation of the other state, in VASP (215 atoms): 3,416 s on 32 vCPUs (AMD EPYC)."]}